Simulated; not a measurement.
{"material": "amorphous Zr₀.₆Al₀.₄O₁.₈ on monolayer WS₂", "family": "amorphous insulators on monolayer channels", "design": {"channel": "WS2", "host": "Zr", "guest": "Al", "share": 0.4, "nitrogen": 0}, "what": "one periodic stack of amorphous Zr₀.₆Al₀.₄O₁.₈ and monolayer WS₂, with two interfaces", "formula": "Al16W12Zr24H8O76S24", "method": "A stack is periodic, with one perfect trigonal prismatic sheet of 12 formula units between the two faces of a film of the insulator. The film was melted and quenched alone by the learned potential PET-MAD, with every mass set to 25 u, and four hydrogens on each face, which extra anions balance (two H₂O in an oxide). Restraints kept it within 21 Å, the anions apart, and each hydrogen on an anion near its face. That potential, with D3's dispersion, laid the sheet on the film and set the stack's height. Then r²SCAN+rVV10 relaxed its atoms for up to about eight steps at Γ, and r²SCAN at one other k-point lined up the sheet and the film's middle by the potentials at their atoms. The insulator's edges are medians over 6 cells of the glass alone, which PET-MAD quenched and r²SCAN relaxed. They are from PBE0 with 1/ε∞ of exact exchange, in one snapshot of PET-MAD's zero-point and 300 K vibrations. The sheet is cut from the 2H crystal, as r²SCAN+rVV10 relaxes that. Its edges are the free sheet's in HSE06, each moved as spin–orbit coupling moves r²SCAN's. The code is our DFT code, but for the crystal, the spin–orbit shifts and the glass's ε∞, which are VASP's.", "check_against_measurements": {"summary": "This method failed its check, against 20 barriers for holes by photoemission on MoS₂ and WS₂ of one or more layers. A change of insulator was 1.31 eV off (root mean square), where 0.5 was allowed and predicting no change gives 1.28. The values were 1.0 eV off, and the worst, one each of TiO₂ and ZnO, 2.5 eV. Three changes of channel on silica were 0.95 eV off, against 0.57. Six conduction edges by internal photoemission were from 0.4 eV too low to 1.4 eV too high. These figures are from before hydrogen was tethered to the anions in the melt. The channel's gap, which the barrier for electrons subtracts, is unchecked, as are the density, the permittivity and the bonds.", "properties": {}}, "caveats": ["The barriers rest on the dipoles of the film's faces, which the potential and the assumed amount of hydrogen set, and the standard errors leave that out. The potential feels no long-range field, and nothing keeps a film unpolarised. So a stack's barriers are for the film's middle, between faces whose own can differ by 2 eV. An insulator that is grown on a sheet may meet it quite differently, and its screening of the sheet's gap isn't included.", "A stack has a gap if r²SCAN gives it over 0.3 eV at its one k-point. The others are averaged in, and the mean is unsound if they are the majority.", "By our own rule, a cell is partly crystallised if its cations' strongest Bragg peak is over half a perfect crystal's. Glassy ones have 0.15 to 0.4 of it, and some lie between.", "The hybrid's gaps of these glasses can miss those of real films by about 2 eV either way. Silica's is 9.9 eV against a measured 8.9 (Afanas'ev and Stesmans, 2000).", "The quick quench leaves defects in some films, such as molecules of water, or silicon with under four anions."], "against_photoemission": "This very pair wasn't compared. In the check's ZrO₂ on monolayer WS₂, the barrier for holes is 0.57 eV below one group's measured value. This design may miss by another amount.", "this_stack": {"electron_barrier_ev": 1.623, "hole_barrier_ev": 2.364, "r2scan_gap_at_one_k_point_ev": 2.507}, "mean_of_all_stacks": {"electron_barrier_ev": 1.717, "hole_barrier_ev": 2.273, "percent_with_a_gap": 100.0}, "partly_crystallised": false, "strongest_bragg_peak_of_the_cations": 0.382, "closest_pair_across_without_hydrogen": {"atoms": "S–O", "angstrom": 3.05}, "hydrogens_on_no_anion": 0, "quench_ps": 14.7, "structure_from_learned_potential": {"lattice_angstrom": [[10.97, 0.0, 0.0], [-5.485, 9.5, 0.0], [0.0, 0.0, 26.663]], "sites_fractional": [["W", 0.1535, 0.6547, 0.0629], ["S", 0.8214, 0.3216, 0.004], ["S", 0.8193, 0.3202, 0.1211], ["W", 0.3206, 0.9876, 0.0624], ["S", 0.9872, 0.6538, 0.0042], ["S", 0.9867, 0.6538, 0.1215], ["W", 0.1536, 0.1546, 0.0628], ["S", 0.8208, 0.8203, 0.0038], ["S", 0.8202, 0.8216, 0.1211], ["W", 0.3214, 0.487, 0.063], ["S", 0.9875, 0.1549, 0.004], ["S", 0.9856, 0.1531, 0.1212], ["W", 0.4854, 0.819, 0.0615], ["S", 0.1537, 0.4871, 0.0055], ["S", 0.1533, 0.4872, 0.1213], ["W", 0.4869, 0.321, 0.0626], ["S", 0.1533, 0.9875, 0.0045], ["S", 0.154, 0.9876, 0.1211], ["W", 0.6537, 0.6539, 0.0625], ["S", 0.3202, 0.3207, 0.0041], ["S", 0.3204, 0.3205, 0.1215], ["W", 0.821, 0.9871, 0.062], ["S", 0.4867, 0.6525, 0.0037], ["S", 0.4875, 0.6552, 0.121], ["W", 0.6536, 0.1547, 0.0619], ["S", 0.3187, 0.8203, 0.0036], ["S", 0.3209, 0.8214, 0.1208], ["W", 0.8204, 0.4875, 0.0628], ["S", 0.4867, 0.1543, 0.0037], ["S", 0.4877, 0.1542, 0.1208], ["W", 0.9865, 0.8202, 0.0628], ["S", 0.6542, 0.4873, 0.004], ["S", 0.6539, 0.4876, 0.1212], ["W", 0.986, 0.3195, 0.0631], ["S", 0.654, 0.9877, 0.0033], ["S", 0.6518, 0.9856, 0.1187], ["O", 0.7609, 0.6278, 0.4444], ["Zr", 0.0564, 0.708, 0.7178], ["Al", 0.8379, 0.842, 0.335], ["O", 0.7357, 0.6736, 0.6577], ["O", 0.8616, 0.5227, 0.6937], ["O", 0.5969, 0.7589, 0.5901], ["O", 0.828, 0.2121, 0.6937], ["O", 0.2722, 0.8745, 0.7241], ["O", 0.2769, 0.0998, 0.7783], ["O", 0.9305, 0.5109, 0.3487], ["Zr", 0.5317, 0.6174, 0.6509], ["O", 0.109, 0.2045, 0.7352], ["Zr", 0.5166, 0.2324, 0.3731], ["O", 0.7648, 0.12, 0.2165], ["O", 0.7217, 0.2222, 0.5245], ["Zr", 0.4562, 0.106, 0.745], ["Zr", 0.0587, 0.8886, 0.5143], ["O", 0.1331, 0.8457, 0.4107], ["O", 0.8903, 0.6316, 0.5988], ["Zr", 0.3818, 0.8294, 0.6716], ["Al", 0.8683, 0.2549, 0.5685], ["Zr", 0.333, 0.2745, 0.4857], ["O", 0.963, 0.2237, 0.3977], ["O", 0.4392, 0.8595, 0.4006], ["Zr", 0.7641, 0.5237, 0.3112], ["O", 0.515, 0.3326, 0.4389], ["O", 0.4849, 0.9587, 0.5011], ["Zr", 0.566, 0.8574, 0.3475], ["O", 0.1636, 0.6582, 0.6636], ["Zr", 0.2956, 0.8107, 0.4496], ["Al", 0.3951, 0.2994, 0.6514], ["Al", 0.2403, 0.3884, 0.7311], ["O", 0.1367, 0.6026, 0.4243], ["O", 0.9955, 0.6819, 0.499], ["O", 0.7381, 0.0735, 0.5996], ["O", 0.7956, 0.4998, 0.2403], ["Zr", 0.4527, 0.6391, 0.5342], ["Zr", 0.1396, 0.4956, 0.621], ["O", 0.003, 0.0621, 0.6613], ["Zr", 0.0802, 0.1271, 0.5892], ["O", 0.0174, 0.989, 0.3479], ["O", 0.5414, 0.0325, 0.6898], ["Zr", 0.2272, 0.9209, 0.8187], ["Al", 0.7412, 0.087, 0.2798], ["O", 0.5758, 0.0106, 0.3072], ["Al", 0.644, 0.0958, 0.4744], ["O", 0.1768, 0.9436, 0.8854], ["Al", 0.2171, 0.5085, 0.4492], ["Al", 0.9046, 0.5488, 0.5438], ["O", 0.1632, 0.9536, 0.5811], ["O", 0.4462, 0.2117, 0.5292], ["O", 0.5233, 0.1368, 0.6048], ["O", 0.6411, 0.1649, 0.4135], ["O", 0.436, 0.0013, 0.8064], ["O", 0.567, 0.4167, 0.6293], ["Al", 0.6853, 0.4539, 0.4647], ["Al", 0.7475, 0.78, 0.4463], ["O", 0.9916, 0.4536, 0.5609], ["O", 0.2701, 0.2645, 0.6054], ["Zr", 0.1249, 0.5071, 0.8206], ["Al", 0.6684, 0.1467, 0.6437], ["O", 0.0317, 0.1406, 0.2469], ["Zr", 0.9612, 0.6397, 0.4112], ["O", 0.6406, 0.2872, 0.753], ["Zr", 0.9995, 0.1434, 0.4613], ["O", 0.8807, 0.7075, 0.3554], ["O", 0.1174, 0.4083, 0.6921], ["Al", 0.1638, 0.0099, 0.3845], ["Zr", 0.8387, 0.3641, 0.7405], ["Zr", 0.3978, 0.4887, 0.3451], ["O", 0.7502, 0.7076, 0.2853], ["O", 0.2613, 0.4764, 0.7868], ["O", 0.0234, 0.8409, 0.674], ["O", 0.3363, 0.5548, 0.6029], ["O", 0.9372, 0.146, 0.5379], ["O", 0.7187, 0.4535, 0.5296], ["O", 0.243, 0.7303, 0.8262], ["O", 0.8812, 0.2379, 0.3086], ["O", 0.2529, 0.9425, 0.4921], ["Zr", 0.7471, 0.9397, 0.5458], ["Zr", 0.0269, 0.1732, 0.3187], ["O", 0.8204, 0.4306, 0.436], ["O", 0.6338, 0.7671, 0.4956], ["O", 0.3305, 0.0873, 0.3566], ["O", 0.5499, 0.4325, 0.3396], ["O", 0.0043, 0.5541, 0.7726], ["O", 0.9184, 0.9148, 0.4684], ["Al", 0.9935, 0.2158, 0.6828], ["O", 0.3683, 0.843, 0.5992], ["O", 0.1038, 0.4577, 0.8902], ["O", 0.3058, 0.6534, 0.4942], ["O", 0.185, 0.1483, 0.4256], ["O", 0.7852, 0.964, 0.3082], ["Zr", 0.8393, 0.31, 0.3761], ["O", 0.4582, 0.6734, 0.3144], ["O", 0.3881, 0.4269, 0.693], ["O", 0.9358, 0.3105, 0.7991], ["Zr", 0.3674, 0.9971, 0.5593], ["O", 0.6866, 0.3073, 0.3287], ["O", 0.3326, 0.1417, 0.6858], ["O", 0.0098, 0.2752, 0.6158], ["O", 0.7637, 0.0332, 0.4724], ["Al", 0.7541, 0.4996, 0.6401], ["O", 0.2193, 0.3351, 0.3216], ["O", 0.3531, 0.5144, 0.4127], ["O", 0.9007, 0.8944, 0.5742], ["O", 0.0553, 0.852, 0.7701], ["O", 0.7113, 0.8141, 0.3858], ["O", 0.4765, 0.7248, 0.6935], ["O", 0.1548, 0.3457, 0.4796], ["O", 0.4423, 0.4662, 0.515], ["O", 0.1429, 0.1149, 0.5162], ["Al", 0.8971, 0.7853, 0.6261], ["Al", 0.6179, 0.284, 0.5617], ["Zr", 0.1336, 0.0319, 0.718], ["O", 0.7569, 0.334, 0.6159], ["H", 0.6876, 0.0595, 0.1952], ["H", 0.9588, 0.1226, 0.2228], ["H", 0.8018, 0.4194, 0.2293], ["H", 0.703, 0.7202, 0.2572], ["H", 0.1668, 0.966, 0.9194], ["H", 0.1166, 0.4594, 0.926], ["H", 0.3433, 0.773, 0.8209], ["H", 0.9173, 0.2197, 0.8101]]}, "structure_after_r2scan": {"lattice_angstrom": [[10.97, 0.0, 0.0], [-5.485, 9.5, 0.0], [0.0, 0.0, 26.663]], "sites_fractional": [["W", 0.0878, 0.6233, 0.0645], ["S", 0.755, 0.2897, 0.0054], ["S", 0.7542, 0.29, 0.1232], ["W", 0.2551, 0.9559, 0.0643], ["S", 0.9214, 0.6228, 0.0054], ["S", 0.9212, 0.6231, 0.1233], ["W", 0.0884, 0.1232, 0.0642], ["S", 0.7546, 0.7891, 0.0054], ["S", 0.7548, 0.7894, 0.1232], ["W", 0.2551, 0.4557, 0.0646], ["S", 0.9215, 0.123, 0.0054], ["S", 0.9219, 0.1221, 0.1231], ["W", 0.4201, 0.7882, 0.0639], ["S", 0.0874, 0.4556, 0.0066], ["S", 0.0877, 0.4558, 0.1234], ["W", 0.4212, 0.2894, 0.0643], ["S", 0.0881, 0.9562, 0.0056], ["S", 0.0882, 0.9562, 0.1231], ["W", 0.5879, 0.6228, 0.0643], ["S", 0.255, 0.2897, 0.0053], ["S", 0.2548, 0.289, 0.1234], ["W", 0.7552, 0.956, 0.0641], ["S", 0.4208, 0.6218, 0.0053], ["S", 0.4213, 0.6227, 0.1232], ["W", 0.588, 0.1233, 0.0641], ["S", 0.2539, 0.7889, 0.0052], ["S", 0.2547, 0.7894, 0.1232], ["W", 0.7549, 0.4564, 0.0643], ["S", 0.4213, 0.1229, 0.0053], ["S", 0.4214, 0.1228, 0.1231], ["W", 0.9212, 0.7891, 0.0643], ["S", 0.588, 0.4562, 0.0055], ["S", 0.588, 0.4562, 0.1232], ["W", 0.9204, 0.2885, 0.0647], ["S", 0.5878, 0.9558, 0.0053], ["S", 0.5867, 0.9547, 0.122], ["O", 0.781, 0.6357, 0.4449], ["Zr", 0.0755, 0.7177, 0.718], ["Al", 0.8541, 0.8492, 0.3345], ["O", 0.7515, 0.674, 0.6545], ["O", 0.8826, 0.5321, 0.6937], ["O", 0.6165, 0.7723, 0.5891], ["O", 0.8517, 0.2203, 0.6948], ["O", 0.291, 0.8928, 0.7218], ["O", 0.2979, 0.112, 0.7774], ["O", 0.9443, 0.5164, 0.3484], ["Zr", 0.5497, 0.6321, 0.6494], ["O", 0.1363, 0.2168, 0.7339], ["Zr", 0.5316, 0.2394, 0.3731], ["O", 0.7571, 0.1181, 0.2159], ["O", 0.7374, 0.2312, 0.5256], ["Zr", 0.4777, 0.1187, 0.7445], ["Zr", 0.0811, 0.9003, 0.5132], ["O", 0.1477, 0.8539, 0.411], ["O", 0.9154, 0.6402, 0.5983], ["Zr", 0.4007, 0.8421, 0.6712], ["Al", 0.8856, 0.2657, 0.569], ["Zr", 0.3517, 0.2852, 0.4859], ["O", 0.9793, 0.2316, 0.3968], ["O", 0.4547, 0.8644, 0.4019], ["Zr", 0.7779, 0.53, 0.3108], ["O", 0.5328, 0.34, 0.4396], ["O", 0.5051, 0.966, 0.5022], ["Zr", 0.5835, 0.866, 0.3489], ["O", 0.1852, 0.6679, 0.6653], ["Zr", 0.3099, 0.8181, 0.4498], ["Al", 0.4188, 0.3083, 0.6476], ["Al", 0.2678, 0.4, 0.7287], ["O", 0.1539, 0.6105, 0.4232], ["O", 0.0207, 0.694, 0.4983], ["O", 0.7601, 0.0813, 0.6001], ["O", 0.8066, 0.5029, 0.2403], ["Zr", 0.4715, 0.6518, 0.5327], ["Zr", 0.1595, 0.5078, 0.62], ["O", 0.0269, 0.0741, 0.6607], ["Zr", 0.099, 0.1381, 0.5885], ["O", 0.0335, 0.9967, 0.3478], ["O", 0.5637, 0.0428, 0.6905], ["Zr", 0.2485, 0.9361, 0.8187], ["Al", 0.754, 0.0922, 0.2795], ["O", 0.5921, 0.0194, 0.3096], ["Al", 0.6621, 0.1065, 0.4752], ["O", 0.1943, 0.9584, 0.885], ["Al", 0.2346, 0.5169, 0.4484], ["Al", 0.9278, 0.5597, 0.5424], ["O", 0.1835, 0.9623, 0.5799], ["O", 0.4646, 0.2234, 0.531], ["O", 0.545, 0.1437, 0.6055], ["O", 0.6569, 0.1724, 0.4141], ["O", 0.4563, 0.014, 0.8058], ["O", 0.592, 0.4112, 0.6235], ["Al", 0.7042, 0.4612, 0.4649], ["Al", 0.767, 0.7874, 0.4461], ["O", 0.0133, 0.4635, 0.5597], ["O", 0.2905, 0.2758, 0.6032], ["Zr", 0.1542, 0.5189, 0.8186], ["Al", 0.6906, 0.154, 0.644], ["O", 0.0461, 0.1445, 0.247], ["Zr", 0.9784, 0.6466, 0.4101], ["O", 0.6636, 0.297, 0.7525], ["Zr", 0.0175, 0.1529, 0.4606], ["O", 0.897, 0.7146, 0.3547], ["O", 0.1436, 0.4199, 0.6907], ["Al", 0.1807, 0.0183, 0.3841], ["Zr", 0.8622, 0.3735, 0.7405], ["Zr", 0.4138, 0.4976, 0.3445], ["O", 0.763, 0.7134, 0.2855], ["O", 0.2911, 0.4917, 0.7837], ["O", 0.038, 0.848, 0.6738], ["O", 0.3567, 0.5666, 0.6021], ["O", 0.9568, 0.1573, 0.5376], ["O", 0.7412, 0.4647, 0.5297], ["O", 0.2628, 0.743, 0.8232], ["O", 0.8951, 0.2441, 0.3074], ["O", 0.2763, 0.9588, 0.4907], ["Zr", 0.7674, 0.9506, 0.5448], ["Zr", 0.0411, 0.1802, 0.3184], ["O", 0.8387, 0.4378, 0.436], ["O", 0.6537, 0.7776, 0.4948], ["O", 0.347, 0.0927, 0.3564], ["O", 0.5637, 0.4385, 0.3403], ["O", 0.0275, 0.5635, 0.7721], ["O", 0.9356, 0.9242, 0.4688], ["Al", 0.0185, 0.2279, 0.6823], ["O", 0.3834, 0.8514, 0.5991], ["O", 0.152, 0.473, 0.8883], ["O", 0.3208, 0.6611, 0.4938], ["O", 0.2029, 0.1564, 0.4254], ["O", 0.801, 0.9716, 0.3081], ["Zr", 0.8533, 0.315, 0.3754], ["O", 0.4765, 0.6837, 0.3145], ["O", 0.4154, 0.4385, 0.6893], ["O", 0.965, 0.3216, 0.7982], ["Zr", 0.3904, 0.0097, 0.5585], ["O", 0.7011, 0.3144, 0.3286], ["O", 0.3556, 0.1547, 0.6844], ["O", 0.031, 0.287, 0.6155], ["O", 0.7831, 0.0456, 0.4722], ["Al", 0.7773, 0.5086, 0.6394], ["O", 0.2327, 0.3442, 0.3221], ["O", 0.3724, 0.5244, 0.4126], ["O", 0.9202, 0.9035, 0.574], ["O", 0.0772, 0.8626, 0.7697], ["O", 0.7295, 0.8214, 0.386], ["O", 0.499, 0.7391, 0.6926], ["O", 0.1736, 0.3545, 0.4787], ["O", 0.4608, 0.4782, 0.5145], ["O", 0.1604, 0.1245, 0.5158], ["Al", 0.9159, 0.7916, 0.6245], ["Al", 0.6355, 0.299, 0.565], ["Zr", 0.1568, 0.0413, 0.7163], ["O", 0.7842, 0.3407, 0.6163], ["H", 0.6753, 0.0528, 0.1972], ["H", 0.9826, 0.1225, 0.2193], ["H", 0.8059, 0.4194, 0.2286], ["H", 0.7139, 0.7245, 0.2576], ["H", 0.1818, 0.982, 0.9185], ["H", 0.122, 0.4611, 0.9227], ["H", 0.3645, 0.787, 0.8226], ["H", 0.9546, 0.2311, 0.8058]]}, "definitions": "The barrier for holes is the channel's valence edge less the insulator's, and that for electrons is the insulator's conduction edge less the channel's. By our own rule, the glass's valence edge passes over one filled level for every 20 anions, which in oxides usually puts it 0.2 to 0.7 eV under the highest, and with nitrogen can put it further. Its conduction edge passes over up to as many empty levels that are spread over fewer than ten atoms.", "run_times": ["r²SCAN and HSE06 on the channel in our DFT code, 2 runs (3 to 12 atoms): 22 to 28 s each on 16 vCPUs (AMD EPYC, Intel Xeon).", "melt, quench and vibrations of the glass with PET-MAD, 6 runs (112 atoms): 2,454 to 3,212 s each on 4 vCPUs (AMD EPYC).", "r²SCAN relaxation of the glass in our DFT code, 6 runs (112 atoms): 98 to 473 s each on 16 vCPUs (AMD EPYC, Intel Xeon).", "levels of the glass in our DFT code, once with HSE06 and twice with dielectric-dependent PBE0, 6 runs (112 atoms): 279 to 484 s each on 16 vCPUs (AMD EPYC, Intel Xeon).", "melt and quench of the film with PET-MAD, 16 runs (124 atoms): 737 to 2,290 s each on 4 vCPUs (AMD EPYC, Intel Xeon).", "relaxation of the sheet on the film with PET-MAD and D3, 16 runs (160 atoms): 264 to 735 s each on 4 vCPUs (AMD EPYC, Intel Xeon).", "r²SCAN+rVV10 relaxation of the stack in our DFT code, 16 runs (160 atoms): 63 to 152 s each on 16 vCPUs (AMD EPYC, Intel Xeon)."]}